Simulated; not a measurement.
{"formula": "NaAmP2S6", "space_group": "P-1", "property": "refractive index and optical absorption", "method": {"name": "r²SCAN by independent particles, moved to HSE06's gap, without excitons, local fields, phonons or spin–orbit coupling", "program": "dft", "known_error": "We have no test on magnets, and in our tests on 54 other crystals with direct gaps over 1.2 eV, it missed the refractive index measured below the gap by 3% on average."}, "notes": ["Spin–orbit coupling, which is left out, splits a partly filled f shell, and may change the gap and this spectrum markedly.", "The onsets share the error of HSE06's gap. We have no test on such magnets, and in our tests on four magnetic dioxides of actinides HSE06 missed the measured gap by 0.3 eV on average.", "Coordinates of k are in the reciprocal axes of the conventional cell.", "The remaining notes are on the crystal's structure and ground state.", "Nearly all the compounds of Am from which the hull is built are copies of like elements' compounds, so a missing competing phase is likelier than usual.", "A partly filled 5f shell has several states in r²SCAN, and a calculation can end in one that is up to 0.1 eV per atom above the lowest, with another gap and another ranking of the magnetic orders. In our tests against measurement, r²SCAN bound trivalent americium too weakly, by about 0.8 eV for each Am atom, and tetravalent by 0.4. So it can make americium divalent where it really isn't.", "The ground state's moments on americium are the spins alone, without the orbital moments that spin–orbit coupling brings. In trivalent americium, the usual kind, the orbital moment cancels the spin, so americium may really have no moment.", "r²SCAN puts the filled 5f levels of americium too high and the empty ones too low, so the real gap may be much wider than r²SCAN's.", "r²SCAN can choose the wrong magnetic order, or give one to a crystal that really has none."], "caution": "The crystal's structure or ground state is in some doubt; see the notes after the results.", "structure": {"cell": {"a": 7.066, "b": 7.282, "c": 9.188, "alpha": 87.24, "beta": 88, "gamma": 87.74}, "sites": [["Na", "2i", 0.0262, 0.1001, 0.21], ["Am", "2i", 0.4836, 0.6183, 0.2538], ["P", "2i", 0.1427, 0.5413, 0.5321], ["P", "2i", 0.4366, 0.8927, 0.9354], ["S", "2i", 0.1366, 0.5394, 0.7518], ["S", "2i", 0.1899, 0.7854, 0.4287], ["S", "2i", 0.2117, 0.8024, 0.058], ["S", "2i", 0.3267, 0.3412, 0.4583], ["S", "2i", 0.3576, 0.3115, 0.0636], ["S", "2i", 0.3714, 0.013, 0.7411]], "relaxed_in": "r²SCAN", "starting_structure": "a guess, made by putting other elements into another crystal's structure, with its cell estimated from like compounds, by learned potentials and a fit to DFT's volumes"}, "values": {"refractive_index_at_long_wavelengths": 2.27, "electronic_permittivity": 5.14, "refractive_index_at_589_nm": 2.34, "refractive_index_at_589_nm_by_polarisation": {"at 41° from a": 2.16, "at 49° from a": 2.34, "at 37° from c": 2.52}, "birefringence_at_long_wavelengths": 0.206, "birefringence_at_589_nm": 0.357, "abbe_number": null, "onset_of_direct_absorption_at_1_per_μm_eV": 1.77, "onset_above_band_gap_eV": 0.06, "onset_of_direct_absorption_at_10_per_μm_eV": 4.82, "direct_absorption_at_589_nm_per_μm": 6.8, "efficiency_of_an_ideal_solar_cell_0.5_μm_thick_by_direct_absorption_percent": 26.3}, "ground_state": {"method": "r²SCAN", "program": "dft", "energy_above_hull_meV_per_atom": 0, "magnetic_order": "ferromagnetic", "kind_of_order_is_decided_in_this_method": false}, "notes_on_the_results": {"notes": ["Every transition is moved up by 1.44 eV, which makes the least direct gap 1.75 eV, as in HSE06. The band gap in HSE06 is 1.71 eV, and without phonons nothing is absorbed between the two.", "The transition across r²SCAN's least direct gap, at a point near k = (0.11, −0.09, 0.05), is forbidden or nearly so: its Kane energy 2|p|²/m is under 0.01 eV. No transition at that point up to 3.0 eV higher has a mean Kane energy of 1 eV.", "The polarisations' onsets lie close together: their spread, from where one reaches 1 per μm to where all do, is 0.05 eV.", "Up to 9 eV, the mean ε₂, smoothed by 0.1 eV, has peaks of 1.3 at 2.1 eV, 1.0 at 2.9 eV and 7.0 at 6.9 eV.", "Light of 589 nm lies above the direct gap, so the index there is the real part of a complex one, which we haven't tested and which can change fast with the wavelength. The mean index doesn't rise from 656 nm to 486, where it is 2.49 and 2.30, so it has no Abbe number.", "Sunlight (AM1.5G) offers 22.1 mA/cm² above the band gap of 1.71 eV, of which a film 500 nm thick on a mirror, with no reflection at its front, absorbs 20.2. With only the radiative loss of a perfect absorber with that gap, a film's efficiency would be 26.3%. That is as uncertain as the absorption near the edge.", "The shift exceeds the gap that it corrects, so the strength of the absorption near the edge is uncertain. Where that absorption is strong, the index is uncertain too, even at long wavelengths. In a magnet one shift for all transitions is crude, and those within an ion's own shell, which colour many such crystals, are missing. Local fields, which are strong in a molecule or a molecular ion, would lower the index most along its bonds, and can halve the birefringence. With Am, spin–orbit coupling could lower the edge by anything from almost nothing to about 1.2 eV, and no value from this spectrum is corrected for that. If p, d or f levels of Am form a band edge, spin–orbit coupling mixes them, which can brighten a weak or forbidden transition, though not one that parity forbids. r²SCAN misplaces the f levels of Am, so the transitions from or to them are unreliable.", "The remaining notes are on the crystal's structure and ground state.", "The magnetic order is undecided, since the lowest states are too close to rank with confidence.", "The gap depends on the order: in r²SCAN and on the same k-points, another state, with opposed spins and no net moment, has a gap that is 0.09 eV wider."]}, "run_times": {"this_property": ["HSE06 single point with band energies, 2 runs (20 atoms, 18 k-points, bands at 9 k-points, spin-polarised): 10 to 17 min each on 16 vCPUs.", "PBEsol+U single point, 2 runs (20 atoms, 8 k-points, spin-polarised): 35 to 90 s each on 4 vCPUs (Intel Xeon).", "PBEsol+U search for the lowest filling of the orbitals (20 atoms, 8 k-points, spin-polarised, light settings): 8.0 min on 4 vCPUs (Intel Xeon).", "r²SCAN single point with independent-particle optics, 2 runs (20 atoms, 96 k-points, spin-polarised): 3.1 min (1 k-point for the optics, 49 empty bands) and 43 min (111 empty bands, k·p interpolation between the k-points) on 16 vCPUs (Intel Xeon).", "Together these used 20 vCPU-hours."]}}